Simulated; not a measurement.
{"formula": "MgGeN2", "space_group": "Cm", "property": "point defect", "of": {"defect": "interstitial H"}, "method": {"name": "DD-RSH-CAM supercell at one k-point, with the atoms held where r²SCAN left them after a search in PBEsol, and corrected for its size", "program": "VASP 6.6.1, with our DFT code for the band gap and the permittivities, and pydefect 0.10.1 for the correction", "known_error": "Hydrogen's levels were 0.13 eV from measured ones on average in eight semiconductors."}, "notes": ["Charges from +1 to −1 were calculated, in a supercell of 80 atoms whose images lie 10.5 Å apart. There, at one mean-value k-point, away from Γ, VASP relaxed eleven defect structures with PBEsol, and then, with r²SCAN, the best at each charge that the defect held. A relaxation stops, often at its first step in the second functional, once it is predicted to gain under 4 meV more in the first or 8 meV in the second, and that gain is counted. One that runs out of steps may have up to 50 meV left. The size correction (after Kumagai and Oba) uses a static permittivity of 7.8 to 10.1 by axis.", "Only its likeliest places were calculated, so a lower one may have been missed. Only the nearest neighbours are listed, so longer bonds may be left out.", "The remaining notes are on the crystal's structure and ground state.", "The gap in r²SCAN is typically 20 to 30% too narrow, by our tests."], "structure": {"cell": {"a": 10.547, "b": 3.149, "c": 5.738, "beta": 98.56}, "sites": [["Mg", "2a", 0, 0, 0], ["Mg", "2a", 0.2491, 0, 0.7536], ["Ge", "2a", 0.4955, 0, 0.5144], ["Ge", "2a", 0.7463, 0, 0.2661], ["N", "2a", 0.2004, 0, 0.0944], ["N", "2a", 0.4428, 0, 0.7956], ["N", "2a", 0.6728, 0, 0.5405], ["N", "2a", 0.9296, 0, 0.3325]], "relaxed_in": "r²SCAN", "starting_structure": "a calculated one from the Alexandria database"}, "values": {"host_band_gap_eV": 3.4, "stable_charges": [1, -1], "transition_levels": [{"charges": "+1/-1", "above_valence_band_eV": 3.01, "below_conduction_band_eV": 0.38}]}, "ground_state": {"method": "r²SCAN", "program": "our DFT code", "energy_above_hull_meV_per_atom": 99, "magnetic_order": "none"}, "notes_on_the_results": {"notes": ["VASP then ran DD-RSH-CAM on three of the defect's structures and on the perfect cell, with the atoms held. Those are the states that were stable in r²SCAN or might become so, and the hybrid hasn't tested any other charge. The valence-band top is the perfect cell's highest level, moved by r²SCAN's step from its k-point to the true top, and the gap of 3.4 eV is DD-RSH-CAM's by our DFT code. DD-RSH-CAM's share of exact exchange falls from 100% at short range to 20% at long range, which is the inverse of the crystal's electronic permittivity, and is half way between at 0.3 Å.", "As the Fermi level rises through the gap, the defect's charge goes from +1 to −1. (+1/−1) lies 3.01 eV above the valence-band top and 0.38 eV below the conduction-band bottom. It takes more than one electron at once (negative U), and there the charge 0 lies 0.34 eV higher by a hydrogen-like estimate.", "Counting from the valence-band top, the study from r²SCAN's energies, in HSE06's gap of 2.8 eV, has (+1/−1) at 2.40 eV. That puts (+1/−1) 0.36 eV below HSE06's conduction-band bottom.", "At a charge of +1, it has 1 N at 1.04 Å. At a charge of −1, it has 1 Ge at 1.74 Å and 3 Mg at 1.90 to 1.95 Å.", "The remaining notes are on the crystal's structure and ground state.", "The crystal lies 99 meV per atom above another structure of this formula, one from the Materials Project in space group Pna2_1."]}, "run_times": {"this_property": ["Our DFT code, r²SCAN DFPT permittivity and Born charges with their ground state (8 atoms, 160 k-points, further k-points of its own for the field's response): 24 s on 16 vCPUs (AMD EPYC).", "Our DFT code, RPA@r²SCAN dielectric matrix at one q-point with its ground state (8 atoms, 9 k-points, 846 empty bands, 150 eV screening cutoff): 16 s on 4 vCPUs (Intel Xeon).", "Our DFT code, DD-RSH-CAM single point (8 atoms, 96 k-points): 13 min on 16 vCPUs (Intel Xeon).", "Our DFT code, DD-RSH-CAM's screened stand-in single point with band energies (8 atoms, 96 k-points, bands at 2 k-points): 12 min on 16 vCPUs (Intel Xeon).", "Our DFT code, r²SCAN single point (8 atoms, 96 k-points): 9 s on 4 vCPUs (Intel Xeon).", "Our DFT code, HSE06 single point with band energies (8 atoms, 96 k-points, bands at 2 k-points): 14 min on 16 vCPUs (Intel Xeon).", "Our DFT code, r²SCAN single point with band energies (8 atoms, 225 k-points, bands at 4 k-points): 12 s on 4 vCPUs (Intel Xeon).", "Our DFT code, r²SCAN DFPT Γ-point phonons, permittivity and Born charges with their ground state (8 atoms, 160 k-points, further k-points of its own for the field's response): 42 s on 16 vCPUs (Intel Xeon).", "pydefect, finite-size charge corrections, 16 runs: 2 to 3 s each on 4 vCPUs (AMD EPYC), summing to 34 s.", "Its runs, timed or not, include those on the perfect crystal, and the semilocal search for the defect's structures."]}}